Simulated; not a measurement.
{"formula": "Cs2HgMnBr6", "space_group": "Fm-3m", "property": "effective masses", "method": {"name": "r²SCAN+U+rVV10 without spin–orbit coupling or phonons, as the bare bands' conductivity masses, averaged over each edge's carriers at 300 K", "program": "The DFT code and BoltzTraP2 26.3.1", "known_error": "We have no test on magnets, whose masses depend strongly on the functional and the U."}, "notes": ["The distance to the next band is the least at one k-point, among the states within 0.1 eV of the edge.", "The masses are averaged over magnetic domains.", "Spin–orbit coupling on its heavy atoms can change the masses markedly.", "The moments are held in their order, which a real crystal may have lost at 300 K. Another order, even of nearly the same energy, can halve or double a heavy mass.", "These masses can depend strongly on the U, and with the same U two codes differed by a quarter in one of our tests. Real carriers in such a crystal may hop as small polarons, which are left out.", "The remaining notes are on the crystal's structure and ground state.", "In our tests on five chlorides and bromides, the gap in r²SCAN with a U was up to 1.5 eV too narrow.", "r²SCAN+U+rVV10 can choose the wrong magnetic order, or give one to a crystal that really has none."], "caution": "Some of these results are doubtful; see the notes after them.", "values": {"electron_mass_mₑ": 0.21, "electron_density_of_states_mass_mₑ": 0.2, "effective_density_of_conduction_states_at_300_K_per_cm3": 2.3e+18, "distance_to_the_next_conduction_band_of_its_spin_eV": 1.73, "hole_mass_mₑ": 0.5, "hole_density_of_states_mass_mₑ": 1.2, "effective_density_of_valence_states_at_300_K_per_cm3": 3.2e+19, "distance_to_the_next_valence_band_of_its_spin_eV": 0.65}, "structure": {"cell": {"a": 10.914}, "sites": [["Cs", "8c", 0.25, 0.25, 0.25], ["Hg", "4a", 0, 0, 0], ["Mn", "4b", 0.5, 0.5, 0.5], ["Br", "24e", 0.2556, 0, 0]], "relaxed_in": "r²SCAN+U+rVV10 (U = 1.7 eV on Mn)", "starting_structure": "a calculated one from the Open Quantum Materials Database"}, "ground_state": {"method": "r²SCAN+U+rVV10", "program": "dft", "energy_above_hull_meV_per_atom": 24, "magnetic_order": "antiferromagnetic"}, "notes_on_the_results": {"notes": ["The gap of these bands, 0.34 eV, is well under HSE06's, 0.86, so a light band's mass is probably too light.", "The real crystal may be a metal, without these band edges.", "The magnetic cell is twice as large as the crystal's primitive cell. That folds the bands, so the next band can be the same one, brought from another wavevector."]}, "run_times": {"this_property": ["r²SCAN+U+rVV10 single point with band energies, 7 runs (20 atoms, 64 k-points, spin-polarised): from 16 s (bands at 18 k-points) to 2.5 min (bands at 320 k-points) on 16 vCPUs (Intel Xeon), summing to 9.1 min.", "BoltzTraP2, band interpolation and Boltzmann transport (20 atoms, 4 bands, 271 irreducible k-points): 5 s on 4 vCPUs (AMD EPYC).", "Together these used 2.4 vCPU-hours."]}}